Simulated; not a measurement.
{"step": "Al(C2H5)F2* → Al(C2H5)F* + F*", "face": "γ-TiAl(110)", "about": "Part of a network of reactions for the thermal atomic layer deposition of TiAl on itself. The slab was cut from the crystal at rev-vdW-DF2's lattice (a = 2.808, c = 4.064 Å), and is 8.4 Å thick, with its lowest 57% of atoms held and Al outermost. Its indices are those of the usual four-atom cell, whose a is √2 times that one. In rev-vdW-DF2 it had the lowest surface energy, by only 1 to 3%, of 8 endings of 5 low-index faces that aren't polar, each in its smallest cell, at chemical potentials midway between those of the film's equilibria with its two neighbouring solids. In rev-vdW-DF2's tests of this slab with Cl, CO and an adatom, a finer k-mesh than the energies' moved an energy of adsorption by up to 0.02 eV (1.3%), a wider cell (where the site was the same) by 0.02 eV (1.4%), and more held layers by 0.09 eV (6.0%), where the percentages are of those energies' mean size. The film is taken to be this form of the crystal, though it may grow in another, or be amorphous. The clean slab has no moment in rev-vdW-DF2, but r²SCAN+rVV10 has a magnetic state that is 5 meV an atom lower, which isn't used.", "method": "Plane-wave PAW DFT in our DFT code. rev-vdW-DF2 made the structures and vibrations, from starts that learned potentials proposed, and r²SCAN+rVV10, optB88-vdW and RPBE are single points on those structures. optB88-vdW is close kin to rev-vdW-DF2, so their agreement shows little, and RPBE has no dispersion, so it binds large fragments too weakly. A star marks what is adsorbed. Each fragment is alone in its cell on a clean face, where a film that grows is crowded and rough. Energies are electronic, with no zero-point energy unless they say so. The slab is Al48Ti36, with its lowest 48 atoms held, in a cell of 1.37 nm² by 27.5 Å, with a dipole correction. Its k-mesh is 2×2 shifted for structures and 3×3 for energies, which are extrapolated from a Gaussian smearing of 0.2 eV. Each energy had a search for lower electronic states. rev-vdW-DF2's also tested for a magnet, and the other methods have spin only where it found one. Wavenumbers are with the slab held still, so by the reduced mass the stretch of a bond to one of its atoms is too low, by up to about half where that atom is much the lighter. Reactants and products are each at their lowest found, and apart, from runs that aren't among those timed here. Free molecules and solids were relaxed in rev-vdW-DF2 too, in cells and meshes of their own, and each method has one cutoff for them and the slab. Atoms count as bonded within 1.22 times the sum of their covalent radii plus 0.1 Å, and hollows of different stacking aren't told apart.", "search": "The learned potential PET-MAD began 18 scans and 40 guesses with the bonds half made, and refined the lowest, which it also tried at 24 other places. Another learned potential climbed from 32 copies of the lowest tops. DFT tried 4 of the lowest paths, and a lower one may exist. Moves between sites and conformers are taken to be faster than the step. One calculator jumped between all these structures, which is the likely cause of any warning on its trajectory's energy.", "known_errors": ["Against 15 barriers of small molecules on Ru, Rh, Ir and NiAl, derived from measurements (three are those of functionals that match molecular beams, one of them RPBE), the mean absolute error was 0.41 eV (46% of the mean size) in rev-vdW-DF2, 0.50 (55%) in r²SCAN+rVV10, 0.35 (39%) in optB88-vdW and 0.16 (18%) in RPBE. On average rev-vdW-DF2 put the 7 from the gas 0.56 eV (77%) too low, the 5 splittings on the surface 0.29 eV (31%) too low and the 3 recombinations 0.28 eV (22%) too high. In rev-vdW-DF2, 29 differences between them of over 0.2 eV (0.87 on average) were 58% off, and 86% had the right sign. So rev-vdW-DF2 missed our pass mark (0.2 eV and 25%, with differences under 50% off and 85% right in sign). RPBE met it. Trends between faces are barely tested. No measured case had a halogen, a precursor or a large ligand, or was on Mo or a silicide.", "In all 26 whole reactions that were checked against tabulated enthalpies (of metal halides, carbonyls and RuO₄), all four methods put the way from the gaseous precursor to the film too far uphill, by a mean 1.6 to 1.9 eV a molecule (47% to 57% of the mean size). Their spread doesn't show this error, and how it's shared among the steps is unknown.", "A random 162 steps were searched again on PET-MAD alone, about three times as hard and from another seed. In rev-vdW-DF2 its top was over 0.1 eV lower (about 14% of a typical barrier) in 24, and that much higher in 11. Only 10 of the lower ones were converged saddles that lead to the products, and those were at most 0.5 eV lower.", "As a test of the program alone, VASP made r²SCAN+rVV10 single points on the same structures for 1099 steps of smaller fragments without spin. Its barriers differed from our DFT code's by a mean 0.004 eV (0.6% of their mean size), and by at most 0.03."], "outcome": "The top is a saddle that was converged on DFT's forces, with a negative curvature along its mode. DFT relaxations from its two sides gave the structures before and after it. Those could stop at 0.05 eV/Å, so either may be a shelf and no true minimum.", "top_above_the_reactants_eV": {"rev-vdW-DF2": 0.6, "r²SCAN+rVV10": 0.71, "optB88-vdW": 0.61, "RPBE": 0.57, "range": "0.14 eV, 22% of their mean size (0.11 eV without RPBE)"}, "top_above_the_free_molecule_eV": {"rev-vdW-DF2": -1.37, "r²SCAN+rVV10": -1.55, "optB88-vdW": -1.4, "RPBE": -0.68, "range": "0.87 eV, 70% of their mean size (0.18 eV without RPBE)", "signs": "agree"}, "reaction_energy_eV": {"rev-vdW-DF2": 0.42, "r²SCAN+rVV10": 0.49, "optB88-vdW": 0.45, "RPBE": 0.44, "range": "0.07 eV, 16% of their mean size (0.07 eV without RPBE)", "signs": "agree"}, "rates": {"about": "By transition-state theory, at kT/h over the highest in free energy of the top and the two sides, with no tunnelling, diffusion or count of equivalent paths. Where two fragments meet, a constant is per site, and is to be multiplied by both coverages. The adsorbate's atoms vibrate harmonically on a rigid slab, with imaginary modes and those under 50 cm⁻¹ raised to that, which understates the entropy of what is loosely bound.", "°C": [200, 300, 400], "forward": {"rev-vdW-DF2_zero_point_change_to_the_top_eV": -0.02, "rev-vdW-DF2_prefactor_over_the_top_at_300_°C_per_s": "9.4e+12", "log10_rate_constant_per_s": {"rev-vdW-DF2": [6.8, 7.9, 8.7], "r²SCAN+rVV10": [5.6, 6.9, 7.8], "optB88-vdW": [6.6, 7.8, 8.6], "RPBE": [7.1, 8.2, 8.9], "range": [1.5, 1.3, 1.1], "range_without_RPBE": [1.2, 1.0, 0.9]}}, "backward": {"rev-vdW-DF2_zero_point_change_to_the_top_eV": -0.01, "rev-vdW-DF2_prefactor_over_the_top_at_300_°C_per_s": "4.8e+12", "log10_rate_constant_per_s": {"rev-vdW-DF2": [10.8, 11.2, 11.4], "r²SCAN+rVV10": [10.4, 10.8, 11.1], "optB88-vdW": [10.9, 11.3, 11.5], "RPBE": [11.4, 11.6, 11.8], "range": [1.0, 0.8, 0.7], "range_without_RPBE": [0.5, 0.5, 0.4]}}, "from_the_gas": {"about": "Of an ideal gas that is trapped at every collision, and then either leaves or takes this step, on 15 sites a nm².", "collisions_per_site_and_s_at_10_Pa": [8300.0, 7600.0, 7000.0], "log10_chance_per_collision": {"rev-vdW-DF2": [0.0, 0.0, 0.0], "r²SCAN+rVV10": [0.0, 0.0, 0.0], "optB88-vdW": [0.0, 0.0, 0.0], "RPBE": [0.0, -0.1, -0.3], "range": [0.0, 0.1, 0.3], "range_without_RPBE": [0.0, 0.0, 0.0]}}}, "in_rev-vdW-DF2": {"apart": {"Al(C2H5)F2*": "Al to 4 Al and 1 Ti; F to 1 Al (×2)", "Al(C2H5)F*": "Al to 4 Al and 1 Ti; F to 1 Al", "F*": "F to 2 Al"}, "along_the_path": {"before": {"eV_against_the_top_on_the_structures_mesh": -0.58, "parting_Al1–F9_Å": 1.86, "bonded": "Al to 4 Al and 1 Ti; F to 1 Al (×2)"}, "top": {"eV_against_the_top_on_the_structures_mesh": 0.0, "parting_Al1–F9_Å": 3.15, "bonded": "Al to 4 Al and 1 Ti; F to 1 Al (×2)"}, "after": {"eV_against_the_top_on_the_structures_mesh": -0.16, "parting_Al1–F9_Å": 3.55, "bonded": "Al to 4 Al and 1 Ti; F to 2 Al; F to 1 Al"}}, "at_the_top": {"bonds_to_the_slab_Å": {"Al1–Ti(s)": [2.68], "Al1–Al(s)": [2.75, 2.87, 2.92, 3.08], "F9–Al(s)": [1.76], "F10–Al(s)": [1.86]}, "own_bonds_Å": {"Al1–C2": 1.98, "C2–C5": 1.53, "Al1–F10": 1.89}, "bader_charge_e": -1.49, "bader_charges_e": {"Al1": 1.13, "C2": -0.65, "C5": 0.02, "F9": -0.94, "F10": -0.98}, "work_function_eV": {"clean": 4.29, "with_it": 4.46}, "d_band_centre_of_the_bonded_atoms_when_clean_eV": 1.13, "largest_move_of_a_slab_atom_Å": 0.18, "wavenumbers_cm-1": "115i 36 81 85 98 110 124 165 192 225 274 330 437 462 579 587 897 928 999 1162 1214 1356 1390 1436 1452 2900 2911 2942 2959 2964", "structure_Å": "Al1 0.00 0.00 1.42; C2 0.60 0.53 3.23; H3 0.80 -0.43 3.75; H4 -0.27 0.97 3.74; C5 1.81 1.46 3.34; H6 2.71 1.02 2.87; H7 2.08 1.68 4.39; H8 1.62 2.43 2.85; F9 2.22 -2.23 1.61; F10 -1.43 -1.15 1.88; Ti(s) 0.16 0.10 -1.25; Al(s) -2.01 -1.35 0.12; Al(s) 2.29 -1.28 0.12; Al(s) -1.95 1.52 -0.03; Al(s) 2.26 1.51 -0.02"}}, "notes": ["No barrier was sought between the gas and its adsorbed state."], "run_times": ["a search for a fragment's poses with the learned potential PET-MAD (94 atoms): 832 s on 16 vCPUs (AMD EPYC).", "a search for a step's saddles with the learned potential PET-MAD (94 atoms): 751 s on 16 vCPUs (Intel Xeon).", "rev-vdW-DF2 search for a saddle and its ends in our DFT code, with the learned potential PET-MAD choosing the steps, 2 runs (94 atoms): 385 to 887 s each on 16 vCPUs (AMD EPYC, Intel Xeon).", "rev-vdW-DF2 relaxation of a slab in our DFT code (84 atoms): 24 s on 16 vCPUs (AMD EPYC).", "rev-vdW-DF2 single point on a slab in our DFT code, with a search for lower electronic states, 3 runs (84 to 94 atoms): 22 to 315 s each on 16 vCPUs (AMD EPYC).", "r²SCAN+rVV10 single point on a slab in our DFT code, with a search for lower electronic states, 2 runs (84 to 94 atoms): 122 to 305 s each on 16 vCPUs (AMD EPYC).", "optB88-vdW single point on a slab in our DFT code, with a search for lower electronic states, 2 runs (84 to 94 atoms): 37 to 103 s each on 16 vCPUs (AMD EPYC).", "RPBE single point on a slab in our DFT code, with a search for lower electronic states, 2 runs (84 to 94 atoms): 27 to 66 s each on 16 vCPUs (AMD EPYC, Intel Xeon).", "searches for saddles and their ends with a learned potential, and not DFT (94 atoms): 31 s on one shared H100.", "rev-vdW-DF2 force constants of an adsorbate by finite differences in our DFT code, 2 runs (94 atoms): 474 to 497 s each on 16 vCPUs (AMD EPYC)."]}